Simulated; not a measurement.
{"title": "HCl breaking the Si–Si back bond of (*Si)₂SiF₂, on Si(111), with one F on each top Si atom (after 1 F₂)", "sort": "cleavage of a back bond", "process": "chemical etching, by neutral molecules or atoms in a vacuum, with no ions, light or solvent", "equation": "(*Si)₂SiF₂ + HCl(g) → (*Si)SiClF₂ + *SiH", "notation": "A star marks an atom that is bound to the rest of the solid, a dot a dangling bond, and (g) one molecule or atom in the gas.", "surface": "Si(111), with one F on each top Si atom. The surface had already been through (*Si)₃SiF + F₂(g) → (*Si)₂SiF₂ + *SiF. Each earlier step gave the lowest such product that a search found, whatever its barrier.", "molecules": ["HCl, hydrogen chloride"], "series": [{"series": "A molecule breaks one of a surface atom's bonds (the proton's relay: none; the surface: Si(111), with one F on each top Si atom; the site: 1; the bond: to *Si (a back bond); the atom's end groups: F₂; the atom's bonds to the solid: 2; the earlier steps: 1 × F₂)", "what_changes": "the etchant", "here": "HCl"}, {"series": "A molecule breaks one of a surface atom's bonds (the etchant: HCl; the proton's relay: none; the atom's end groups: F₂; the atom's bonds to the solid: 2; the earlier steps: 1 × F₂; the kind of bond: one to the solid)", "what_changes": "the surface and its site", "here": "Si(111), with one F on each top Si atom; site 1; (*Si)₂SiF₂; bond to *Si (a back bond)"}, {"series": "A molecule breaks one of a surface atom's bonds (the etchant: HCl; the proton's relay: none; the surface: Si(111), with one F on each top Si atom; the site: 1; the atom's end groups at first: F; the kind of bond: one to the solid; the earlier steps' gas: F₂)", "what_changes": "the number of earlier steps on that atom", "here": "1, (*Si)₂SiF₂, bond to *Si (a back bond)"}], "method": {"slab": "The slab was cut from the bulk crystal, with 3 bilayers and an H-capped back. The lowest bilayer and its H are held. For this record DFT relaxed all but the 27 held atoms of the slab's 74 (Si₅₄H₉F₁₁), in a periodic cell of 11.53 by 11.53 Å at 120° (1.15 nm²) that is 25 Å high. The cell's sides and the held atoms' places were set beforehand, with our DFT code, another plane-wave PAW code.", "dft": "Plane-wave PAW DFT in VASP 6.6.1, with a cutoff of 500 eV, a 2×2 mesh of k-points shifted from Γ by 0.5 and 0.5 of a step, Gaussian smearing of 0.01 eV and a dipole correction. Each gas is one molecule in a box, at the same cutoff. The PAW datasets are VASP's Cl_h, F_GW_new, H_GW and Si, whose projectors are applied in real space on slabs. Structures were converged on r²SCAN+rVV10's own forces, to 0.03 eV/Å unless a doubt says otherwise, by our optimiser, in which a learned potential only chooses the next point. Each energy is then a single point from a fresh start, with its total moment held at a whole number. Where a closed shell on a slab had orbitals that polarise easily, or a narrow gap, a start with opposed moments was tried too, and a triplet if that won, if the gap was narrow or, in r²SCAN+rVV10, if one atom had filled and empty levels close together. A molecule with a small gap was tried at other total moments. Other methods began from r²SCAN+rVV10's moments, and on a slab kept an open shell's total. The lowest state is given, and that search can miss a lower one. The values in HSE06-D3(BJ), rev-vdW-DF2 and RPBE are such single points on r²SCAN+rVV10's structures, and not those methods' own minima or saddles. RPBE has no dispersion term, so can put a state that dispersion binds, as it does a large adsorbed molecule, far too high. Short launches in RPBE start each run, seed its spins, and print the charges of r²SCAN+rVV10's orbitals, which they then hold still. Their energies and forces, of which VASP can warn, aren't used. HSE06's exact exchange is on VASP's coarser grid (PRECFOCK = Fast), which by an estimate puts about 1% of such cases off by 0.02 to 0.05 eV, or over 10% of a small value.", "search": "Paths were searched with the potential PET-MAD (PET-MAD-S 1.6, learned from r²SCAN without spin), with D3(BJ) added. From 2 choices of reacting atoms it relaxed 99 poses with the bonds half made, tried to climb from 5 of them to saddles, and drove the bonds from 10 other starts, and found 15 paths, repeats included. 3 of the lowest paths were then tried in DFT. The record gives one that runs downhill from the gas if there is one, and otherwise the lowest, preferring those without side reactions. Each saddle has a negative curvature in DFT, and was followed down on both sides. A lower path, or another reaction altogether, may exist. Any barrier between the gas and the path's start wasn't searched for in DFT. Beside those counts, a second search from 25 new starts, with another learned potential, offered DFT one further path. The path that is given came from it. The lowest product was also sought by a second search, from new starts.", "zero_point_terms": "They are harmonic, from the vibrations of 11 atoms at and around the reacting bonds, with all the others held. DFT's are from central differences of 0.03 Å, which soften the turning of an X–H, so that a free H₂'s or HF's reads up to about 200i cm⁻¹. "}, "known_errors": ["Where 17 saddles from the same search were set against experiments, mostly for small molecules on silicon and metals, r²SCAN+rVV10's energy from the gas was off by 0.38 eV on average (70% of their mean size), and too low in 16. Against seven measured activation energies of eliminations from silanes, halodisilanes and germanes in the gas, r²SCAN+rVV10 with zero-point terms was off by 0.18 eV on average (8%), and missed our mark on the changes between like reactions (0.28 eV off, or about 100% of their mean size). On those molecules ωB97M-V (7%) and CCSD(T) (5%) met our marks. The highest step of one atom's removal didn't predict the measured activation energies of eight whole etches of Si and SiO₂, and missed our mark. Three of those, all by halogens or their atoms, had a stage for which no path to a stable product was found, and the other five were off by 0.8 eV on average (about 80%). These checks, and any counts of repeated searches, are from calculations in our DFT code, another code. The quickest 26 of 28 steps that were searched afresh in both codes had the same sort of outcome, though in one a search found only a part of the path. Their r²SCAN+rVV10 barriers and other energies differed by a mean 0.018 eV (under 2%), and by at most 0.05 eV but for two reaction energies (0.13 and 0.28 eV), whose searches probably found different products. The other 2 weren't compared.", "In a random 44 steps with a whole barrier, a harder search from another seed moved that by a mean 0.04 eV (3%), and lowered no highest saddle by over 0.05 eV, but in two it found only a barrier 0.3 or 0.5 eV (5 or 48%) higher. Of eight with a partial or stray path, it lowered one by 1.05 eV (75% of those barriers' mean). Of 11 with no barrier, it gave a saddle in one. ", "Energies are electronic ones, extrapolated to no smearing, with no zero-point, thermal or entropy terms and no spin–orbit coupling. They hold for this slab and coverage, and the slab's size wasn't varied for this case.", "A surface that earlier steps prepared may not be in its lowest form. "], "doubts": ["The full, ordered layer is an idealised ending.", "In the surface before the step F74 lies 1.7 Å under Si46, where it may not get directly from the gas.", "Some of these results are doubtful; see the notes after them."], "reacting_bonds": {"mechanism_searched": "The reacting Si atom gains Cl, and the Si atom from which it parts gains H.", "site_and_mechanism": "directly", "bonds_to_form": ["Si46–Cl75", "Si45–H76"], "bonds_to_break": ["Cl75–H76", "Si46–Si45"]}, "outcome": "One saddle was found on the path.", "values": [{"quantity": "barrier", "definition": "The energy of the saddle less that of the path's start.", "eV": {"r²SCAN+rVV10": 1.44, "HSE06-D3(BJ)": 1.66, "rev-vdW-DF2": 1.37, "RPBE": 1.9}, "agreement": "The slab's 3 methods with dispersion span 0.29 eV, or 20% of r²SCAN+rVV10's value.", "zero_point_term_to_add_eV": {"r²SCAN+rVV10": -0.05}}, {"quantity": "saddle's energy from the gas", "definition": "The energy of the saddle less that of the reactants apart. It's negative where the saddle lies below the gas's level.", "eV": {"r²SCAN+rVV10": 1.28, "HSE06-D3(BJ)": 1.51, "rev-vdW-DF2": 1.23, "RPBE": 1.96}, "agreement": "The slab's 3 methods with dispersion agree on the sign, and span 0.28 eV, or 22% of r²SCAN+rVV10's value. RPBE, without dispersion, has the same sign as r²SCAN+rVV10.", "zero_point_term_to_add_eV": {"r²SCAN+rVV10": -0.03}}, {"quantity": "reverse barrier", "definition": "The energy of the saddle less that of the path's end.", "eV": {"r²SCAN+rVV10": 1.97, "HSE06-D3(BJ)": 2.05, "rev-vdW-DF2": 1.78, "RPBE": 2.01}, "agreement": "The slab's 3 methods with dispersion span 0.27 eV, or 14% of r²SCAN+rVV10's value.", "zero_point_term_to_add_eV": {"r²SCAN+rVV10": -0.1}}, {"quantity": "largest rise", "definition": "Each method's own largest rise from one state to a later one, between the reactants and the products, among the states that it calculated. In r²SCAN+rVV10 it's from the path's start to the saddle.", "eV": {"r²SCAN+rVV10": 1.44, "HSE06-D3(BJ)": 1.66, "rev-vdW-DF2": 1.37, "RPBE": 1.96}, "agreement": "The slab's 3 methods with dispersion span 0.29 eV, or 20% of r²SCAN+rVV10's value.", "zero_point_term_to_add_eV": {"r²SCAN+rVV10": -0.05}}, {"quantity": "adsorption energy", "definition": "The energy of the path's start less that of the reactants apart. It's negative where the gas binds, before it reacts. Only places near the reacting sites were searched.", "eV": {"r²SCAN+rVV10": -0.16, "HSE06-D3(BJ)": -0.16, "rev-vdW-DF2": -0.14, "RPBE": 0.06}, "agreement": "The slab's 3 methods with dispersion agree on the sign, and span 0.02 eV, or 12% of r²SCAN+rVV10's value. RPBE, without dispersion, has the opposite sign to r²SCAN+rVV10.", "zero_point_term_to_add_eV": {"r²SCAN+rVV10": 0.02}}, {"quantity": "reaction energy", "definition": "The energy of the path's end less that of the reactants apart. It's negative where the step releases energy. The product is the minimum in which this path ends, and may not be the lowest.", "eV": {"r²SCAN+rVV10": -0.69, "HSE06-D3(BJ)": -0.54, "rev-vdW-DF2": -0.55, "RPBE": -0.05}, "agreement": "The slab's 3 methods with dispersion agree on the sign, and span 0.15 eV, or 22% of r²SCAN+rVV10's value. RPBE, without dispersion, has the same sign as r²SCAN+rVV10.", "zero_point_term_to_add_eV": {"r²SCAN+rVV10": 0.08}}], "rate_constants": {"about": "log₁₀ of rates in s⁻¹ over one saddle at one site, by harmonic transition-state theory. Each takes its method's energies, and r²SCAN+rVV10's quantum vibrations of the atoms that the zero-point terms cover, with those under 50 cm⁻¹ raised to that. The spread is that of the methods with dispersion. It isn't the whole error, since tunnelling, other paths, anharmonic motion and the other atoms' entropy are left out. None is given where a barrier is too low for the theory, or from a molecule that the method binds by under 3kT. They haven't been checked against measurements, and aren't rates of growth or etching.", "tables": [{"of": "From the gas over the saddle. It's for a free site and an ideal gas at 1 Torr, and holds while adsorbed molecules mostly desorb again. None is given where they would mostly fill the site.", "rates": [{"celsius": 25, "log10_per_second": {"r²SCAN+rVV10": -18.7, "HSE06-D3(BJ)": -22.6, "rev-vdW-DF2": -18.0, "RPBE": -30.3}, "spread_in_decades": 4.6}, {"celsius": 250, "log10_per_second": {"r²SCAN+rVV10": -9.7, "HSE06-D3(BJ)": -11.9, "rev-vdW-DF2": -9.2, "RPBE": -16.2}, "spread_in_decades": 2.7}, {"celsius": 600, "log10_per_second": {"r²SCAN+rVV10": -4.7, "HSE06-D3(BJ)": -6.0, "rev-vdW-DF2": -4.5, "RPBE": -8.6}, "spread_in_decades": 1.5}]}, {"of": "From the path's start over the saddle. The molecule can desorb instead, so this doesn't rank gases by how readily they react.", "rates": [{"celsius": 25, "log10_per_second": {"r²SCAN+rVV10": -12.4, "HSE06-D3(BJ)": -16.2, "rev-vdW-DF2": -11.2, "RPBE": null}, "spread_in_decades": 5.0}, {"celsius": 250, "log10_per_second": {"r²SCAN+rVV10": -2.5, "HSE06-D3(BJ)": null, "rev-vdW-DF2": null, "RPBE": null}}]}, {"of": "Backwards from the path's end over the saddle.", "rates": [{"celsius": 25, "log10_per_second": {"r²SCAN+rVV10": -19.2, "HSE06-D3(BJ)": -20.6, "rev-vdW-DF2": -16.1, "RPBE": -20.0}, "spread_in_decades": 4.5}, {"celsius": 250, "log10_per_second": {"r²SCAN+rVV10": -5.5, "HSE06-D3(BJ)": -6.3, "rev-vdW-DF2": -3.8, "RPBE": -6.0}, "spread_in_decades": 2.5}, {"celsius": 600, "log10_per_second": {"r²SCAN+rVV10": 1.8, "HSE06-D3(BJ)": 1.3, "rev-vdW-DF2": 2.9, "RPBE": 1.5}, "spread_in_decades": 1.6}]}]}, "notes": ["Where two minima follow each other on the path, the saddle between them wasn't located. They can differ in conformation or in bonding.", "A separate search over sites and conformers found no product of this equation alone that lies more than 0.05 eV below this path's."], "states": {"about": "All of these are r²SCAN+rVV10's, unless a key names another method. An atom's number is its place in the cell, and a bonded neighbour is any atom within about 1.3 times the sum of the covalent radii, which at a saddle can be a mere contact. Energies count from the surface before the step, with any arriving gas far away. An imaginary wavenumber is from DFT's curvature along a direction that the optimiser's model gave, so its size is roughly a lower limit. Stiff vibrations are the harmonic ones above 1300 cm⁻¹, of the atoms around the reacting bonds alone. A slab's gap and edges are those of the whole thin slab at its k-points, surface states and underside included, so they aren't the material's own. Those points omit Γ, so they can overstate even the slab's gap, and serve only to compare states. Where a molecule has no bound empty level, its LUMO is a state of its box. The dipole is the whole cell's, and is positive where its positive end is on top. Bader's charges are left out where their basins were doubtful, and on a slab with covalent bonds between like atoms, where their signs can mislead. Hirshfeld's are on another scale, and are usually several times smaller. ", "in_order": [{"state": "the surface before the step", "is": "a minimum", "lengths_Å": {"Si46–Si45": 2.36}, "bonded_neighbours_Å": {"Si45": "Si54 2.33, Si48 2.34, Si46 2.36, Si30 2.40", "Si46": "F64 1.60, F73 1.60, F74 2.25, Si43 2.36, Si45 2.36"}, "hirshfeld_charges_e": {"Si45": -0.02, "Si46": 0.32}, "gap_eV": {"r²SCAN+rVV10": 1.47, "HSE06-D3(BJ)": 1.9}, "band_edges_from_the_vacuum_eV": {"r²SCAN+rVV10": {"highest_filled": -6.98, "lowest_empty": -5.51}, "HSE06-D3(BJ)": {"highest_filled": -7.34, "lowest_empty": -5.44}}, "dipole_e_Å": -1.24}, {"state": "the arriving gas", "is": "a molecule of HCl", "lengths_Å": {"Cl75–H76": 1.28}, "stiff_vibrations_per_cm": [2979], "bonded_neighbours_Å": {"Cl75": "H76 1.28", "H76": "Cl75 1.28"}, "hirshfeld_charges_e": {"Cl75": -0.11, "H76": 0.11}, "homo_lumo_gap_eV": {"r²SCAN+rVV10": 7.79, "HSE06-D3(BJ)": 8.3}}, {"state": "the path's start", "is": "a minimum", "energy_eV": -0.16, "lengths_Å": {"Si46–Cl75": 4.16, "Si45–H76": 4.3, "Cl75–H76": 1.28, "Si46–Si45": 2.36}, "stiff_vibrations_per_cm": [2957], "bonded_neighbours_Å": {"Si45": "Si54 2.33, Si48 2.35, Si46 2.36, Si30 2.41", "Si46": "F73 1.60, F64 1.60, F74 2.25, Si43 2.36, Si45 2.36", "Cl75": "H76 1.28", "H76": "Cl75 1.28"}, "hirshfeld_charges_e": {"Si45": -0.02, "Si46": 0.32, "Cl75": -0.1, "H76": 0.09}, "gap_eV": {"r²SCAN+rVV10": 1.47, "HSE06-D3(BJ)": 1.9}, "dipole_e_Å": -1.31}, {"state": "the saddle", "is": "a saddle", "energy_eV": 1.28, "lengths_Å": {"Si46–Cl75": 3.03, "Si45–H76": 1.79, "Cl75–H76": 1.74, "Si46–Si45": 2.63}, "angles_deg": {"H76–Cl75–Si46": 32, "Si45–Si46–Cl75": 73, "Cl75–H76–Si45": 148, "Si46–Si45–H76": 43}, "imaginary_wavenumber_per_cm": 657, "bonded_neighbours_Å": {"Si45": "H76 1.79, Si54 2.34, Si48 2.37, Si30 2.43, Si46 2.63", "Si46": "F64 1.59, F73 1.60, F74 2.15, H76 1.81, Si43 2.33, Si45 2.63", "Cl75": "Si49 2.61", "H76": "Si45 1.79, Si46 1.81"}, "hirshfeld_charges_e": {"Si45": 0.04, "Si46": 0.35, "Cl75": -0.06, "H76": -0.02}, "gap_eV": {"r²SCAN+rVV10": 1.47, "HSE06-D3(BJ)": 1.9}, "dipole_e_Å": -1.32, "other_bonds_since_the_reactants": "Si49–Cl75 formed"}, {"state": "intermediate 1", "is": "a minimum", "energy_eV": 0.76, "lengths_Å": {"Si46–Cl75": 3.21, "Si45–H76": 1.59, "Cl75–H76": 2.7, "Si46–Si45": 3.09}, "other_bonds_since_the_reactants": "Si46–H76 and Si49–Cl75 formed"}, {"state": "the path's end", "is": "a minimum", "energy_eV": -0.69, "lengths_Å": {"Si46–Cl75": 2.04, "Si45–H76": 1.47, "Cl75–H76": 2.94, "Si46–Si45": 3.79}, "stiff_vibrations_per_cm": [2340], "bonded_neighbours_Å": {"Si45": "H76 1.47, Si48 2.31, Si54 2.33, Si30 2.36", "Si46": "F73 1.58, F64 1.59, Cl75 2.04, Si43 2.38", "Cl75": "Si46 2.04", "H76": "Si45 1.47"}, "hirshfeld_charges_e": {"Si45": 0.04, "Si46": 0.4, "Cl75": -0.03, "H76": -0.09}, "gap_eV": {"r²SCAN+rVV10": 1.48, "HSE06-D3(BJ)": 1.91}, "dipole_e_Å": -1.19, "other_bonds_since_the_reactants": "Si46–F74 parted"}]}, "structures": {"about": "Positions in Å of the reacting groups and the atoms that hold them, with the vacuum along +z. The minima and saddles are r²SCAN+rVV10's. The slab is periodic in its plane, so two bonded atoms may be printed a cell apart.", "the path's start": "Si30 3.83 2.25 11.53; Si43 1.75 5.48 13.90; Si45 3.70 2.10 13.94; Si46 3.17 4.06 15.14; Si48 5.70 1.04 14.57; Si49 7.60 4.38 14.51; Si54 1.76 0.95 14.54; F64 2.23 3.55 16.34; F73 4.37 4.77 15.91; F74 4.47 4.78 13.44; Cl75 3.76 1.67 18.49; H76 2.56 1.73 18.06", "the saddle": "Si30 3.85 2.28 11.53; Si43 1.61 5.46 13.77; Si45 3.77 2.13 13.95; Si46 3.07 4.34 15.19; Si48 5.72 0.93 14.58; Si49 7.53 4.34 14.70; Si54 1.77 1.07 14.59; F64 2.29 3.57 16.35; F73 3.79 5.53 15.97; F74 4.42 4.96 13.64; Cl75 5.73 3.48 16.38; H76 4.47 3.19 15.20", "the path's end": "Si30 3.84 2.23 11.45; Si43 1.69 5.56 14.07; Si45 3.78 2.09 13.81; Si46 2.59 4.82 16.15; Si48 5.71 1.03 14.54; Si49 7.50 4.40 14.52; Si54 1.82 1.07 14.54; F64 2.29 3.29 16.44; F73 1.71 5.62 17.19; F74 4.23 5.26 13.68; Cl75 4.53 5.15 16.68; H76 3.86 3.43 14.40"}, "notes_on_the_results": {"doubts": ["By the path's end, Si46–F74 parted too. The equation doesn't show that, and the energies include it."]}, "run_times": ["search for the lowest product with the learned potential PET-MAD and D3(BJ), 2 runs (74 to 76 atoms): 132 to 202 s each on 16 vCPUs (AMD EPYC, Intel Xeon).", "r²SCAN+rVV10 relaxation in VASP, with the learned potential PET-MAD choosing the steps (72 atoms): 575 s on 16 vCPUs (AMD EPYC).", "r²SCAN+rVV10 single point in VASP, after a rough start in RPBE, 14 runs (72 to 76 atoms): 215 to 557 s each on 32 vCPUs (AMD EPYC, Intel Xeon).", "r²SCAN+rVV10 relaxation of a molecule in VASP, with the learned potential PET-MAD choosing the steps, 2 runs (2 atoms): 57 to 123 s each on 8 vCPUs (AMD EPYC).", "r²SCAN+rVV10 single point of a molecule in VASP, after a rough start in RPBE, 2 runs (2 atoms): 91 to 95 s each on 8 vCPUs (AMD EPYC).", "r²SCAN+rVV10 relaxation in VASP, with the learned potential PET-MAD choosing the steps, 9 runs (74 to 76 atoms): 336 to 964 s each on 32 vCPUs (AMD EPYC, Intel Xeon).", "relaxations with the learned potential PET-MAD and D3(BJ) (74 atoms): 154 s on 8 vCPUs (AMD EPYC).", "search for the step's paths with the learned potential PET-MAD and D3(BJ) (76 atoms): 906 s on 16 vCPUs (Intel Xeon).", "starts for a second search with the learned potential PET-MAD and D3(BJ) (76 atoms): 241 s on 8 vCPUs (AMD EPYC).", "searches for saddles and their ends with a learned potential, and not DFT (76 atoms): 37 s on one shared H100.", "single points on a second search's paths with the learned potential PET-MAD and D3(BJ) (76 atoms): 44 s on 4 vCPUs (AMD EPYC).", "r²SCAN+rVV10 search for saddles and their ends in VASP, with the learned potential PET-MAD choosing the steps (76 atoms): 12,960 s on 32 vCPUs (AMD EPYC).", "first guesses at the step's saddles with the learned potential PET-MAD and D3(BJ) (76 atoms): 264 s on 16 vCPUs (AMD EPYC).", "relaxations with a learned potential, and not DFT (76 atoms): 29 s on one shared H100.", "checks of the proposed structures with the learned potential PET-MAD and D3(BJ) (76 atoms): 18 s on 8 vCPUs (AMD EPYC).", "rev-vdW-DF2 single point of a molecule in VASP, after a rough start in RPBE (2 atoms): 48 s on 8 vCPUs (AMD EPYC).", "RPBE single point of a molecule in VASP, after a rough start in RPBE (2 atoms): 26 s on 8 vCPUs (AMD EPYC).", "HSE06-D3(BJ) single point of a molecule in VASP, after a rough start in RPBE (2 atoms): 37 s on 8 vCPUs (AMD EPYC).", "rev-vdW-DF2 single point in VASP, after a rough start in RPBE, 4 runs (74 to 76 atoms): 208 to 252 s each on 16 vCPUs (AMD EPYC, Intel Xeon).", "RPBE single point in VASP, after a rough start in RPBE, 4 runs (74 to 76 atoms): 165 to 229 s each on 16 vCPUs (AMD EPYC).", "HSE06-D3(BJ) single point in VASP, after a rough start in RPBE, 4 runs (74 to 76 atoms): 1,001 to 1,588 s each on 32 vCPUs (AMD EPYC, Intel Xeon).", "r²SCAN+rVV10 force constants by finite differences in VASP, 4 runs (74 to 76 atoms): 4,390 to 8,316 s each on 32 vCPUs (AMD EPYC, Intel Xeon).", "r²SCAN+rVV10 force constants by finite differences in VASP (2 atoms): 359 s on 8 vCPUs (AMD EPYC)."]}